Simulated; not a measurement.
{"formula": "K2U3SnS8", "space_group": "R3m", "property": "band gap", "method": {"name": "HSE06, without phonons or spin–orbit coupling", "program": "dft", "known_error": "We have no test on such magnets, and in our tests on four magnetic dioxides of actinides HSE06 missed the measured gap by 0.3 eV on average."}, "notes": ["The least direct gap is taken within one spin.", "HSE06 with spin–orbit coupling isn't set up here for magnets.", "Spin–orbit coupling, which is left out, splits a partly filled f shell, and may change this gap markedly.", "Coordinates of k are in the reciprocal axes of the conventional cell.", "The remaining notes are on the crystal's structure and ground state.", "A partly filled 5f shell has several states in r²SCAN, and a calculation can end in one that is up to 0.1 eV per atom above the lowest, with another gap and another ranking of the magnetic orders.", "The ground state's moments on uranium are the spins alone, without the orbital moments that spin–orbit coupling brings. The real moments on uranium, and their order, may be quite different, or they may vanish.", "r²SCAN puts the filled 5f levels of uranium too high and the empty ones too low, so the real gap may be much wider than r²SCAN's.", "The ground state's two gaps alone don't show whether spin–orbit coupling has inverted the bands.", "r²SCAN+rVV10 can choose the wrong magnetic order, or give one to a crystal that really has none."], "caution": "Some of these results are doubtful; see the notes after them.", "values": {"band_gap_eV": 2.19, "gap_type": "indirect, but nearly direct", "valence_top_at": "Γ", "conduction_bottom_at": "zone-boundary point k = (0, 0, 1.5)", "least_direct_gap_eV": 2.2, "least_direct_gap_at": "zone-boundary point k = (0, 0, 1.5)", "band_gap_with_spin_orbit_eV": null}, "structure": {"cell": {"a": 8.099, "c": 22.779}, "sites": [["K", "3a", 0, 0, 0], ["K", "3a", 0, 0, 0.3646], ["U", "9b", 0.1645, 0.8355, 0.1996], ["Sn", "3a", 0, 0, 0.7529], ["S", "3a", 0, 0, 0.1356], ["S", "3a", 0, 0, 0.5916], ["S", "9b", 0.1628, 0.8372, 0.4672], ["S", "9b", 0.1813, 0.8187, 0.9282]], "relaxed_in": "r²SCAN+rVV10", "starting_structure": "a calculated one from the Alexandria database"}, "ground_state": {"method": "r²SCAN+rVV10", "program": "dft", "energy_above_hull_meV_per_atom": 89, "band_gap_eV": 0.38, "band_gap_with_spin_orbit_eV": 0.31, "magnetic_order": "ferromagnetic", "kind_of_order_is_decided_in_this_method": false}, "notes_on_the_results": {"notes": ["Both edges belong to the majority spin.", "HSE06's state is the lower of two that were found with the d or f orbitals filled differently, by 3 meV per atom.", "The remaining notes are on the crystal's structure and ground state.", "The magnetic order is undecided, since the lowest states are too close to rank with confidence."]}, "run_times": {"this_property": ["HSE06 single point with band energies, 2 runs (14 atoms, 16 k-points, bands at 5 k-points, spin-polarised): 13 to 15 min each on 16 vCPUs (Intel Xeon).", "PBEsol+U single point, 2 runs (14 atoms, 9 k-points, spin-polarised): 21 s to 2.1 min each on 4 vCPUs (Intel Xeon).", "PBEsol+U search for the lowest filling of the orbitals (14 atoms, 9 k-points, spin-polarised, light settings): 6.9 min on 4 vCPUs (Intel Xeon).", "Together these used 8.1 vCPU-hours."]}}